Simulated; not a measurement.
{"material": "amorphous SiO₂/largely crystalline HfO₂ with an oxide layer of 75% La and 25% Ga", "family": "dipole layers between amorphous silica and largely crystalline hafnia", "design": {"dopant": "La", "codopant": "Ga", "share": 25}, "added_cations_1e14_per_cm2": {"Ga": 1.81, "La": 5.44}, "method": "Learned potentials made this structure. NEP89 quenched the two films, and PET-MAD relaxed them, and then, with every mass set to 25 u, melted the middle of the stack at 5000 K, held it at 3200 K for 4.5 ps, cooled it to 1400 K in 9 ps and then to 100 K, and relaxed it. r²SCAN at 500 eV (PAW, Γ point, dipole correction) then relaxed it for up to 12 steps, towards 0.12 eV/Å. Atoms tagged 0 stayed where the potentials put them, and those tagged 2 moved as one body. The undoped stacks' and crystalline oxides' values were calculated beforehand in the DFT code, with the same PAW files. A threshold shift is the vacuum step of a blank, which is the same stack with a layer of HfO₂, less this stack's.", "check_against_measurements": "This method missed its check: for six elements, differences between mean shifts were 0.32 V off, where 0.25 was allowed and predicting no change gives 0.44. That supports a large change's direction, and not its size. The other quantities are unchecked. No measured shift was compared for Ga.", "limits": "There is no silicon channel, gate metal or fixed charge, and the layer was put at the interface by hand. The potentials have no explicit long-range electrostatics. PET-MAD's energies favour large dipoles more than r²SCAN's do, so it probably exaggerates differences between layers. The slab's free faces can set its gap. The melt's height is fixed by an assumed volume for each oxide, which the added thickness mostly repeats.", "note": "This is one small glass. Its step scatters from glass to glass by 0.6 to 1.2 V, depending on the layer, so only the mean of many is a prediction. A state's shares are as the DFT code divides it among the atoms, and another division would give other shares.", "zero_of_the_shifts": "The blank only adds HfO₂ to HfO₂, which should shift nothing, yet its vacuum step lies 0.26 ± 0.05 V from that of the stack with no layer, for an unknown cause. So the zero of these shifts is unsure by about that much, and those from the blank were mostly more negative than the measured ones.", "threshold_shift_of_all_cells_V": {"mean": -0.557, "standard_error": 0.062, "cells": 128, "mean_from_the_stack_with_no_layer": -0.292}, "r2SCAN": {"vacuum_step_hafnia_less_silica_eV": -1.494, "slab_gap_eV": 4.226, "highest_filled_state_shares": {"O": 0.95, "Si": 0.0, "Hf": 0.05, "La": 0.0, "Ga": 0.0}, "lowest_empty_state_shares": {"O": 0.5, "Si": 0.02, "Hf": 0.09, "La": 0.32, "Ga": 0.07}, "threshold_shift_V": -0.297, "largest_force_left_eV_per_angstrom": 0.103, "dopants": {"Ga": {"effective_coordination_number": 4.42, "oxygen_bond_angstrom": 1.893, "share_of_its_oxygens_on_Si": 0.11, "share_of_its_oxygens_on_Hf": 0.89}, "La": {"effective_coordination_number": 5.45, "oxygen_bond_angstrom": 2.446, "share_of_its_oxygens_on_Si": 0.5, "share_of_its_oxygens_on_Hf": 0.68}}, "Si_O_Si_bridges": 41, "oxygens_on_one_Si": 14, "O_O_bonds": 0}, "structure_from_the_learned_potentials": {"cell_angstrom": [10.5, 10.5, 29.0], "elements": "O O Si O Si O Si O O O O Si O Si O O Si O O O O O O Si O O O O Si O O O Si Si Si O O Si O O Si O Si O O Si Si O O Si O Si Si O Si Si O O O O O O O O O O O Si O O Si Si Hf O O Hf O Hf Hf O O O O O O Hf O Hf O O O O O Hf Hf O Hf Hf O O Hf Hf O O Hf Hf Hf O O Hf O Hf O O O O O O Hf Hf O O O Hf O Hf O O O O O O O O O O O O Hf O O O Hf Hf La Ga La O La O O O O O La O O La O La O O O Ga", "tags": "11100011000100101010111111001111011110100100110001010000101110011011010122222211221222221121222212211121121121211122221212121121112111112112112111111111111111111111", "positions_angstrom": [[6.967, 2.924, 10.312], [5.209, 7.369, 12.501], [1.425, 5.91, 10.268], [10.055, 2.446, 8.83], [4.059, 4.326, 5.88], [10.076, 6.903, 7.671], [6.356, 6.433, 13.16], [9.585, 8.791, 15.033], [9.13, 8.247, 5.793], [6.52, 6.773, 7.634], [8.006, 0.011, 5.725], [4.858, 8.524, 11.369], [5.602, 4.932, 5.814], [1.937, 6.441, 5.572], [1.102, 7.39, 9.643], [5.473, 0.71, 6.462], [7.03, 10.194, 12.553], [7.048, 4.171, 7.866], [9.906, 7.559, 11.722], [9.766, 10.467, 7.578], [8.703, 0.736, 10.125], [5.578, 8.221, 9.903], [3.84, 0.8, 10.263], [3.811, 1.833, 9.079], [5.264, 2.321, 8.544], [1.452, 2.469, 14.138], [3.003, 5.303, 5.034], [2.064, 6.485, 7.197], [8.712, 10.13, 15.036], [6.967, 6.905, 14.628], [1.181, 2.908, 11.37], [7.565, 6.456, 12.078], [3.913, 1.186, 6.306], [8.397, 7.641, 11.268], [6.202, 3.519, 9.055], [3.289, 8.81, 11.511], [2.885, 5.746, 9.623], [9.46, 9.825, 6.088], [5.696, 4.962, 13.497], [7.665, 1.368, 7.919], [1.809, 9.397, 5.829], [8.07, 7.612, 9.648], [6.841, 5.403, 6.811], [6.835, 9.361, 7.838], [7.847, 9.098, 11.753], [0.02, 3.242, 10.271], [6.793, 7.977, 8.693], [0.389, 10.054, 5.304], [3.007, 0.001, 5.596], [4.397, 4.009, 13.764], [3.948, 2.685, 5.587], [3.669, 4.556, 8.963], [1.074, 7.456, 8.032], [0.328, 6.162, 5.267], [9.141, 1.09, 8.594], [9.542, 6.713, 6.145], [3.108, 4.75, 14.536], [3.537, 4.511, 7.36], [7.354, 1.26, 12.244], [9.236, 3.044, 11.279], [0.322, 4.79, 9.821], [3.166, 1.264, 7.752], [1.465, 8.93, 7.392], [1.585, 0.678, 15.789], [5.189, 4.705, 9.511], [2.218, 7.992, 5.067], [9.701, 0.869, 14.493], [8.065, 1.982, 10.995], [8.254, 5.712, 6.031], [3.012, 3.178, 9.5], [6.946, 0.243, 6.968], [0.828, 0.971, 14.378], [9.824, 8.712, 23.529], [2.821, 2.214, 21.96], [8.07, 4.618, 23.956], [8.073, 0.804, 22.441], [9.819, 2.217, 21.957], [4.572, 0.804, 22.444], [2.723, 6.476, 16.275], [7.981, 1.084, 20.278], [2.821, 7.462, 21.944], [1.073, 9.856, 23.961], [8.05, 0.192, 16.412], [8.076, 9.861, 23.962], [9.823, 4.935, 22.141], [6.323, 8.713, 23.533], [6.321, 10.189, 22.152], [1.074, 6.05, 22.424], [9.416, 8.723, 17.999], [4.273, 3.383, 19.78], [4.569, 9.86, 23.966], [1.051, 1.204, 20.344], [9.828, 7.463, 21.941], [2.823, 3.468, 23.542], [6.322, 3.471, 23.537], [8.07, 2.175, 23.913], [4.839, 4.974, 18.598], [9.821, 3.469, 23.539], [9.824, 10.189, 22.145], [9.832, 6.172, 18.142], [6.311, 7.72, 19.794], [1.539, 4.185, 12.993], [4.574, 2.173, 23.917], [6.149, 1.072, 18.194], [8.176, 4.893, 18.616], [1.073, 0.803, 22.439], [0.977, 4.944, 18.617], [1.063, 6.186, 20.252], [1.072, 7.414, 23.9], [9.752, 2.043, 19.783], [1.073, 4.612, 23.957], [9.752, 7.659, 19.737], [1.423, 0.049, 13.186], [1.641, 7.416, 14.94], [6.323, 4.936, 22.136], [8.075, 7.42, 23.895], [6.318, 2.215, 21.957], [2.824, 4.933, 22.143], [2.778, 7.517, 19.703], [8.073, 6.053, 22.422], [1.251, 5.123, 16.589], [4.574, 4.617, 23.958], [1.083, 8.668, 19.723], [2.822, 8.711, 23.532], [6.55, 6.392, 18.165], [8.044, 10.176, 18.439], [1.068, 2.17, 23.914], [7.985, 2.83, 18.376], [9.842, 0.775, 18.32], [6.261, 9.09, 18.245], [6.324, 7.466, 21.943], [4.68, 0.94, 20.337], [3.622, 3.501, 12.44], [7.761, 4.85, 16.493], [1.805, 3.071, 18.455], [8.144, 6.282, 20.246], [4.576, 7.419, 23.895], [7.344, 10.083, 14.123], [6.244, 2.35, 19.802], [2.822, 10.187, 22.148], [4.667, 6.323, 20.246], [2.912, 5.691, 18.494], [4.573, 6.052, 22.422], [2.878, 1.937, 19.792], [1.026, 9.776, 17.575], [6.448, 6.173, 16.232], [6.817, 2.43, 16.294], [4.8, 2.664, 14.614], [3.401, 1.091, 12.321], [5.467, 9.933, 12.149], [8.05, 8.841, 20.086], [4.991, 3.447, 17.238], [4.378, 8.768, 19.806], [2.615, 7.992, 17.614], [9.801, 6.409, 15.392], [9.909, 3.995, 19.484], [3.222, 0.662, 18.181], [1.33, 8.192, 12.703], [0.028, 5.021, 13.886], [2.846, 2.713, 16.293], [1.693, 5.904, 11.853], [4.667, 6.014, 16.486], [6.513, 4.323, 19.63], [4.801, 10.261, 18.736]]}, "structure_after_r2SCAN": {"cell_angstrom": [10.5, 10.5, 29.0], "elements": "O O Si O Si O Si O O O O Si O Si O O Si O O O O O O Si O O O O Si O O O Si Si Si O O Si O O Si O Si O O Si Si O O Si O Si Si O Si Si O O O O O O O O O O O Si O O Si Si Hf O O Hf O Hf Hf O O O O O O Hf O Hf O O O O O Hf Hf O Hf Hf O O Hf Hf O O Hf Hf Hf O O Hf O Hf O O O O O O Hf Hf O O O Hf O Hf O O O O O O O O O O O O Hf O O O Hf Hf La Ga La O La O O O O O La O O La O La O O O Ga", "tags": "11100011000100101010111111001111011110100100110001010000101110011011010122222211221222221121222212211121121121211122221212121121112111112112112111111111111111111111", "positions_angstrom": [[6.939, 2.886, 10.324], [5.351, 7.202, 12.539], [1.418, 5.894, 10.27], [10.055, 2.446, 8.83], [4.059, 4.326, 5.88], [10.076, 6.903, 7.671], [6.498, 6.159, 13.038], [9.794, 8.465, 14.604], [9.13, 8.247, 5.793], [6.52, 6.773, 7.634], [8.006, 0.011, 5.725], [4.94, 8.353, 11.422], [5.602, 4.932, 5.814], [1.937, 6.441, 5.572], [1.14, 7.383, 9.638], [5.473, 0.71, 6.462], [7.16, 10.078, 12.471], [7.048, 4.171, 7.866], [9.997, 7.337, 11.603], [9.766, 10.467, 7.578], [8.718, 0.723, 10.119], [5.61, 8.13, 9.926], [3.931, 0.718, 10.207], [3.836, 1.811, 9.077], [5.271, 2.326, 8.524], [1.571, 2.206, 14.037], [3.003, 5.303, 5.034], [2.064, 6.485, 7.197], [8.906, 9.774, 14.832], [7.172, 6.452, 14.528], [1.154, 2.826, 11.291], [7.638, 6.292, 11.902], [3.913, 1.186, 6.306], [8.49, 7.509, 11.171], [6.203, 3.518, 9.057], [3.388, 8.67, 11.666], [2.873, 5.715, 9.617], [9.46, 9.825, 6.088], [5.814, 4.674, 13.244], [7.665, 1.368, 7.919], [1.809, 9.397, 5.829], [8.113, 7.6, 9.575], [6.841, 5.403, 6.811], [6.835, 9.361, 7.838], [8.022, 8.98, 11.727], [-0.01, 3.245, 10.243], [6.793, 7.977, 8.693], [0.389, 10.054, 5.304], [3.007, 0.001, 5.596], [4.536, 3.702, 13.535], [3.948, 2.685, 5.587], [3.668, 4.531, 8.965], [1.074, 7.456, 8.032], [0.328, 6.162, 5.267], [9.141, 1.09, 8.594], [9.542, 6.713, 6.145], [3.298, 4.477, 14.367], [3.537, 4.511, 7.36], [7.422, 1.17, 12.234], [9.212, 3.057, 11.262], [0.302, 4.792, 9.814], [3.166, 1.264, 7.752], [1.465, 8.93, 7.392], [1.75, 0.276, 15.583], [5.188, 4.697, 9.519], [2.218, 7.992, 5.067], [9.805, 0.628, 14.441], [8.069, 1.965, 10.986], [8.254, 5.712, 6.031], [3.03, 3.145, 9.498], [6.946, 0.243, 6.968], [0.926, 0.719, 14.248], [10.095, 8.031, 23.312], [3.092, 1.534, 21.743], [8.34, 3.938, 23.739], [8.344, 0.124, 22.224], [10.09, 1.536, 21.74], [4.842, 0.124, 22.227], [2.951, 5.892, 16.136], [8.259, 0.407, 20.046], [3.092, 6.782, 21.727], [1.343, 9.176, 23.744], [8.312, -0.414, 16.292], [8.346, 9.18, 23.745], [10.094, 4.254, 21.924], [6.594, 8.033, 23.316], [6.592, 9.509, 21.934], [1.345, 5.37, 22.207], [9.683, 8.005, 17.697], [4.538, 2.691, 19.546], [4.84, 9.179, 23.749], [1.327, 0.52, 20.143], [10.098, 6.782, 21.724], [3.094, 2.787, 23.325], [6.593, 2.79, 23.32], [8.341, 1.494, 23.696], [5.093, 4.313, 18.417], [10.092, 2.788, 23.322], [10.095, 9.508, 21.928], [10.092, 5.487, 17.927], [6.592, 7.047, 19.601], [1.651, 3.972, 12.889], [4.845, 1.492, 23.7], [6.376, 0.402, 17.978], [8.428, 4.206, 18.395], [1.344, 0.123, 22.222], [1.233, 4.267, 18.437], [1.323, 5.512, 20.048], [1.343, 6.734, 23.682], [10.042, 1.35, 19.567], [1.344, 3.932, 23.74], [10.035, 6.978, 19.504], [1.411, -0.162, 12.986], [1.71, 7.075, 15.102], [6.593, 4.255, 21.919], [8.346, 6.74, 23.678], [6.589, 1.535, 21.74], [3.095, 4.252, 21.926], [3.062, 6.878, 19.505], [8.344, 5.373, 22.205], [1.552, 4.46, 16.426], [4.845, 3.936, 23.741], [1.337, 7.987, 19.466], [3.093, 8.031, 23.315], [6.804, 5.726, 17.981], [8.336, 9.495, 18.243], [1.339, 1.489, 23.697], [8.235, 2.152, 18.122], [10.15, 0.054, 18.134], [6.545, 8.412, 18.056], [6.595, 6.785, 21.726], [4.954, 0.254, 20.126], [3.675, 3.242, 12.252], [7.988, 4.243, 16.28], [2.06, 2.411, 18.293], [8.418, 5.592, 20.029], [4.847, 6.739, 23.678], [7.456, 9.94, 14.051], [6.504, 1.664, 19.582], [3.093, 9.507, 21.931], [4.941, 5.644, 20.044], [3.163, 5.063, 18.289], [4.844, 5.371, 22.205], [3.146, 1.232, 19.572], [1.348, 9.1, 17.264], [6.66, 5.562, 16.056], [7.05, 1.804, 16.069], [4.914, 2.309, 14.322], [3.508, 0.783, 12.281], [5.601, 9.774, 12.112], [8.362, 8.154, 19.866], [5.241, 2.811, 17.021], [4.681, 8.1, 19.654], [3.023, 7.425, 17.482], [9.919, 6.046, 15.412], [10.149, 3.305, 19.263], [3.466, -0.053, 17.987], [1.287, 7.971, 12.823], [0.149, 4.76, 13.851], [3.051, 2.275, 16.088], [1.744, 5.771, 11.85], [4.895, 5.392, 16.327], [6.778, 3.638, 19.414], [5.066, 9.569, 18.52]]}, "run_times": ["melt and quench of 2 cells with the learned potential PET-MAD, 64 runs (164 atoms): 2,234 to 7,259 s each on 4 vCPUs (AMD EPYC, Intel Xeon).", "r²SCAN relaxation, 128 runs (164 atoms): 120 to 1,363 s each on 16 vCPUs (AMD EPYC, Intel Xeon).", "HSE06 single point, 4 runs (164 atoms): 431 to 812 s each on 16 vCPUs (AMD EPYC, Intel Xeon)."]}